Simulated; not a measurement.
{"subject": "A step of wet etching: the Zr–N bond of Zr(OH)₃–NH₂, attacked in water by F⁻, with 3 further water molecules", "context": "The cluster is a free molecule that stands for one site of the oxidised surface of a nitride of Zr, with no lattice to hold it. A metal starts with at most four neighbours here, fewer than it has in many solids, and so may react far more easily than its film. Its levels include its uptake of water, which is taken to be fast, so they aren't like for like with a nonmetal's. It can take up only the case's own few waters, which it shares with any second metal, so it may still have too few. The etchant is met in ammonium fluoride and buffered HF. Clusters and etchants are crossed systematically, so this needn't be a workable etch, and one step's rate isn't a film's etch rate.", "cluster_smiles": "[OH][Zr:1]([OH])([OH])[NH2:2]", "etchant_smiles": "[F-:3]", "numbered_atoms": "1 is the centre, 2 leaves it, and 3 or an atom like it attacks. Protons on N, O, S and halogens are free to move, so the names are of the starting forms.", "total_charge": -1, "method": {"search": "A learned potential (OrbMol-v2), with a correction for the solvent that we fitted to DFT, searched at random for the complexes, intermediates and saddles, with protons passing directly or by way of the other molecules. It kept only paths on which the named etchant breaks the named bond, though a water may bind the centre too, and which leave the cluster's other bonds whole. So an attack by another of the molecules, on another bond or on a capping group may be faster. Most of that search ran on a quicker network that we taught to copy the potential, which then refined the lowest. A second search tried more of the waters on each metal, and other ways of sharing them and their protons, at the minima and saddles of the likelier paths, and a third did so again at those that then seemed to decide the barrier. DFT converged those that seemed clearly lower, and ωB97M-V chose among them. B3LYP-D4 binds each of a metal's ligands about 10 kJ/mol more weakly than ωB97M-V. That, and its liking for H₃O⁺, were then allowed for in choosing those forms, the paths and the side wells. All structures are closed shells, so no path by way of radicals, or of the solid's own electrons and holes, was searched.", "structures_and_vibrations": "B3LYP-D4 in PySCF, in a C-PCM continuum of water with SMD's radii (but at least 2 Å for metals), then converged the lowest candidates, followed each saddle downhill to both its ends by relaxations in short steps, and gave the vibrations, by differences of its forces. Its basis is def2-SVP on H to F, and def2-TZVP on heavier atoms without the main groups' f functions, with diffuse functions on N, chalcogens and halogens. Every structure, vibration and energy here is from DFT or beyond. ", "energies": "Final energies are single points by PySCF, in the def2-TZVPD basis with density fitting, in SMD's continuum of water at 25 °C, with SMD18's radii for Br and I and at least 2 Å for each metal. Elements past Kr have def2's scalar-relativistic core potentials, and there is no other relativity, no spin–orbit coupling and no counterpoise correction. The second continuum is C-PCM, with 1.2 times the van der Waals radii (1.32 Å for H, and at least 2.4 Å for metals) and no surface tensions. The values in a vacuum are on the same structures. There most ions with two or more negative charges don't bind their last electrons, which only the basis holds in. CCSD(T) is a composite estimate of its basis limit in a vacuum, with ωB97M-V's solvation energy added: Hartree–Fock in quadruple zeta, MP2's correlation extrapolated from triple and quadruple zeta (both by PySCF), and Psi4's DLPNO-CCSD(T) less its local MP2 in triple zeta, with its normal cut-offs, but for a tight one on pairs and looser ones on triples. The bases are jun-cc-pV(n+d)Z for H, B to F and Al to Cl, cc-pwCVnZ for the d block, and aug-cc-pwCVnZ less its highest diffuse shell for the heavier p block, with core potentials from Cu on. The d block's outer cores and the heavier p block's d shells are correlated, and other cores are frozen. On 14 small reactions of ours, the local approximation was 0.014 eV (0.6% of their mean size) from canonical CCSD(T) on average, and at most 0.04 eV (3%), and bound every complex a little too weakly.", "charges_and_bond_orders": "Charges, Wiberg's bond orders (both in intrinsic atomic orbitals) and frontier levels are ωB97M-V's in SMD. Atoms are numbered by their lines in that point's own structure, and angles are in degrees.", "free_energies": "A free energy adds to each method's energy the zero-point and thermal terms of a rigid rotor and harmonic oscillator, with Grimme's free-rotor entropy for soft modes, at 1 mol/L. Each state is the lowest arrangement that was found for it, with no symmetry number or entropy of conformers, so values are for one bond. Changes of conformer and of hydrogen bonds, the moves of protons away from an intermediate's centre or within the reactants' and products' complexes, and a metal's uptake of water are all taken to be fast.", "barriers_and_rates": "The barrier is the largest rise in free energy along the path, from the separate reactants, their complex, or any intermediate that is reached before that rise's top. B3LYP-D4, with estimated thermal terms, judges which minima off the path are so reached. But where such a minimum seemed deep enough to raise the barrier, and its way in lay within about 30 kJ/mol of that top, ωB97M-V at 25 °C settles it for all methods. Every method's barrier is along the path that is lowest by ωB97M-V, which needn't be its own lowest. Rates are Eyring's, with no tunnelling or recrossing. The continuum is that of pure water at 25 °C at every temperature, which is a rough stand-in for a hot or concentrated bath, and its own entropy is counted in the energy. Bringing molecules together costs a gas's entropy here, so a barrier from the separate reactants probably grows too fast with temperature, by roughly 15 kJ/mol in 100 K, and these rates give no reliable activation energy."}, "known_errors": "These calculations missed their check against measurements, in every method. On 31 measured rates of molecules in water, ωB97M-V's barriers are 13 kJ/mol (17%) off on average, which is over a hundredfold in rate. It orders 49 of 53 clearly different pairs of molecules' rates rightly, but its differences are about as far off as the measured ones are large. Against 19 etch rates of Si, Ge and their compounds, each taken as one site's barrier, it's 27 kJ/mol (30%) off, and orders only 16 of 21 clear pairs rightly, so it doesn't predict selectivities. Its 22 activation energies are 30 kJ/mol (51%) too low on average. No molecule tested an oxidation, fluoride's attack on Si, or any bond of Si or Ge but Si–O, and nothing tested HfO₂, ZrO₂, a low-k film or any III–V compound but AlN. For metals, ωB97M-V's barriers are 15 kJ/mol (29%) too low on average for eight exchanges on dissolved Al and Ga. Against nine etch rates of metals' oxides they are 44 (54%) too low, and order only 8 of 14 clear pairs rightly. In our own tests, three new searches in place of the one, with an earlier and less thorough way of following them up, moved 102 barriers by 4 kJ/mol (6%) on average, 13 of them by over 10, and by at most 26. Converging and vibrating the structures again in a triple-zeta basis on every atom moved 21 smaller cases' barriers by 1.2 kJ/mol (1.4%) on average, and by at most 4. The forces leave out the grid's response. Adding it, on a finer grid, moved 34 structures' free energies by 0.3 kJ/mol on average (0.4% of a typical barrier), and by at most 3.", "separate_reactants": {"about": "The zero of every level is the cluster alone at 1 mol/L, and the etchant together with its waters at 1 mol/L, each in the continuum. The cluster's form has NH₃(Zr) and O(Zr) in place of the named form's NH₂(Zr) and OH(Zr), since none was found that is clearly lower by ωB97M-V. Its metal has taken up no more water there, so the other levels include any that it then binds.", "cluster": {"centre": "Zr2", "centre's_charge": 1.72, "centre's_neighbours": [{"atoms": "Zr2–N1", "group": "NH₃, which leaves", "length_ang": 2.323, "bond_order": 0.39, "charge": -0.81, "hydrogen_bonds_accepted": 0}, {"atoms": "Zr2–O3", "group": "OH", "length_ang": 2.021, "bond_order": 0.81, "charge": -0.9, "hydrogen_bonds_accepted": 0, "angle_from_the_leaving_atom": 111}, {"atoms": "Zr2–O4", "group": "O", "length_ang": 1.826, "bond_order": 1.63, "charge": -0.95, "hydrogen_bonds_accepted": 0, "angle_from_the_leaving_atom": 104}, {"atoms": "Zr2–O5", "group": "OH", "length_ang": 2.02, "bond_order": 0.81, "charge": -0.9, "hydrogen_bonds_accepted": 0, "angle_from_the_leaving_atom": 111}], "highest_filled_eV": -10.44, "lowest_empty_eV": 0.612}, "etchant_with_its_waters": {"molecules": "F⁻ + 3 H₂O", "highest_filled_eV": -11.043, "imaginary_modes_counted_as_real_per_cm": ["44i"]}}, "mechanism": "binding first: the metal takes a new group, beside its waters or in place of one, and the bond breaks afterwards", "lowest_path_found": [{"point": "the reactants' complex", "molecules": "ZrH₉NO₅ + F⁻ + H₂O", "free_energy_at_25_C_kJ_per_mol": {"ωB97M-V": -83.0, "PBE0-D3(BJ)": -65.4, "r²SCAN-D4": -81.1, "LC-ωPBE-D3(BJ)": -76.6, "CCSD(T)": -62.0, "ωB97M-V in C-PCM": -118.7}, "energy_without_thermal_terms_by_ωB97M-V_kJ_per_mol": -151.7, "centre": "Zr2", "centre's_charge": 1.68, "centre's_neighbours": [{"atoms": "Zr2–N5", "group": "NH₃, which leaves", "length_ang": 2.423, "bond_order": 0.3, "charge": -0.81, "hydrogen_bonds_accepted": 0}, {"atoms": "Zr2–O1", "group": "OH", "length_ang": 2.068, "bond_order": 0.7, "charge": -0.87, "hydrogen_bonds_accepted": 1, "angle_from_the_leaving_atom": 175}, {"atoms": "Zr2–O3", "group": "OH", "length_ang": 2.039, "bond_order": 0.78, "charge": -0.92, "hydrogen_bonds_accepted": 0, "angle_from_the_leaving_atom": 86}, {"atoms": "Zr2–O4", "group": "OH", "length_ang": 2.047, "bond_order": 0.75, "charge": -0.91, "hydrogen_bonds_accepted": 0, "angle_from_the_leaving_atom": 85}, {"atoms": "Zr2–O8", "group": "OH₂", "length_ang": 2.32, "bond_order": 0.31, "charge": -0.75, "hydrogen_bonds_accepted": 0, "angle_from_the_leaving_atom": 81}, {"atoms": "Zr2–O9", "group": "OH", "length_ang": 2.017, "bond_order": 0.83, "charge": -0.87, "hydrogen_bonds_accepted": 0, "angle_from_the_leaving_atom": 85}]}, {"point": "saddle 1", "what": "Between the two ends of its descents, Zr2–F6 forms.", "unstable_mode_per_cm": "92i", "that_mode_mostly_changes": ["Zr2–F6"], "free_energy_at_25_C_kJ_per_mol": {"ωB97M-V": -55.5, "PBE0-D3(BJ)": -34.3, "r²SCAN-D4": -54.5, "LC-ωPBE-D3(BJ)": -45.3, "CCSD(T)": -32.9, "ωB97M-V in C-PCM": -87.1}, "energy_without_thermal_terms_by_ωB97M-V_kJ_per_mol": -131.4, "centre": "Zr2", "centre's_charge": 1.68, "centre's_neighbours": [{"atoms": "Zr2–N5", "group": "NH₃, which leaves", "length_ang": 2.412, "bond_order": 0.31, "charge": -0.8, "hydrogen_bonds_accepted": 0}, {"atoms": "Zr2–O1", "group": "OH", "length_ang": 2.06, "bond_order": 0.76, "charge": -0.91, "hydrogen_bonds_accepted": 0, "angle_from_the_leaving_atom": 163}, {"atoms": "Zr2–O3", "group": "OH", "length_ang": 2.056, "bond_order": 0.76, "charge": -0.91, "hydrogen_bonds_accepted": 0, "angle_from_the_leaving_atom": 77}, {"atoms": "Zr2–O4", "group": "OH", "length_ang": 2.031, "bond_order": 0.78, "charge": -0.92, "hydrogen_bonds_accepted": 0, "angle_from_the_leaving_atom": 83}, {"atoms": "Zr2–F6", "group": "F", "length_ang": 2.867, "bond_order": 0.1, "charge": -0.71, "hydrogen_bonds_accepted": 2, "angle_from_the_leaving_atom": 65}, {"atoms": "Zr2–O8", "group": "OH₂", "length_ang": 2.407, "bond_order": 0.25, "charge": -0.76, "hydrogen_bonds_accepted": 0, "angle_from_the_leaving_atom": 120}, {"atoms": "Zr2–O9", "group": "OH", "length_ang": 2.053, "bond_order": 0.72, "charge": -0.93, "hydrogen_bonds_accepted": 0, "angle_from_the_leaving_atom": 82}]}, {"point": "intermediate 1", "what": "an intermediate with the bond whole, and a new group other than water on the metal", "molecules": "ZrH₇NO₄F⁻ + 2 H₂O", "free_energy_at_25_C_kJ_per_mol": {"ωB97M-V": -113.4, "PBE0-D3(BJ)": -93.3, "r²SCAN-D4": -107.5, "LC-ωPBE-D3(BJ)": -106.5, "CCSD(T)": -96.0, "ωB97M-V in C-PCM": -154.7}, "energy_without_thermal_terms_by_ωB97M-V_kJ_per_mol": -174.9, "centre": "Zr2", "centre's_charge": 1.7, "centre's_neighbours": [{"atoms": "Zr2–N5", "group": "NH₃, which leaves", "length_ang": 2.434, "bond_order": 0.3, "charge": -0.8, "hydrogen_bonds_accepted": 0}, {"atoms": "Zr2–O1", "group": "OH", "length_ang": 2.048, "bond_order": 0.75, "charge": -0.91, "hydrogen_bonds_accepted": 0, "angle_from_the_leaving_atom": 85}, {"atoms": "Zr2–O3", "group": "OH", "length_ang": 2.07, "bond_order": 0.69, "charge": -0.87, "hydrogen_bonds_accepted": 1, "angle_from_the_leaving_atom": 174}, {"atoms": "Zr2–O4", "group": "OH", "length_ang": 2.113, "bond_order": 0.6, "charge": -0.9, "hydrogen_bonds_accepted": 1, "angle_from_the_leaving_atom": 86}, {"atoms": "Zr2–F6", "group": "F", "length_ang": 2.043, "bond_order": 0.58, "charge": -0.63, "hydrogen_bonds_accepted": 0, "angle_from_the_leaving_atom": 80}, {"atoms": "Zr2–O7", "group": "OH", "length_ang": 2.059, "bond_order": 0.73, "charge": -0.92, "hydrogen_bonds_accepted": 0, "angle_from_the_leaving_atom": 85}]}, {"point": "saddle 2", "what": "Between the two ends of its descents, Zr2–N5 breaks.", "unstable_mode_per_cm": "94i", "that_mode_mostly_changes": ["Zr2–N5"], "free_energy_at_25_C_kJ_per_mol": {"ωB97M-V": -74.9, "PBE0-D3(BJ)": -58.1, "r²SCAN-D4": -73.5, "LC-ωPBE-D3(BJ)": -65.9, "CCSD(T)": -53.0, "ωB97M-V in C-PCM": -107.9}, "energy_without_thermal_terms_by_ωB97M-V_kJ_per_mol": -142.8, "centre": "Zr2", "centre's_charge": 1.75, "centre's_neighbours": [{"atoms": "Zr2–N5", "group": "NH₃, which leaves", "length_ang": 3.121, "bond_order": 0.08, "charge": -0.85, "hydrogen_bonds_accepted": 1}, {"atoms": "Zr2–O1", "group": "OH", "length_ang": 2.028, "bond_order": 0.78, "charge": -0.9, "hydrogen_bonds_accepted": 0, "angle_from_the_leaving_atom": 73}, {"atoms": "Zr2–O3", "group": "OH", "length_ang": 2.077, "bond_order": 0.67, "charge": -0.9, "hydrogen_bonds_accepted": 1, "angle_from_the_leaving_atom": 100}, {"atoms": "Zr2–O4", "group": "OH", "length_ang": 2.007, "bond_order": 0.85, "charge": -0.87, "hydrogen_bonds_accepted": 0, "angle_from_the_leaving_atom": 161}, {"atoms": "Zr2–F6", "group": "F", "length_ang": 2.049, "bond_order": 0.56, "charge": -0.63, "hydrogen_bonds_accepted": 0, "angle_from_the_leaving_atom": 68}, {"atoms": "Zr2–O7", "group": "OH", "length_ang": 2.087, "bond_order": 0.64, "charge": -0.9, "hydrogen_bonds_accepted": 1, "angle_from_the_leaving_atom": 74}]}, {"point": "the products' complex", "molecules": "ZrH₆O₅F⁻ + NH₃ + H₂O", "free_energy_at_25_C_kJ_per_mol": {"ωB97M-V": -101.7, "PBE0-D3(BJ)": -81.5, "r²SCAN-D4": -99.5, "LC-ωPBE-D3(BJ)": -93.0, "CCSD(T)": -82.6, "ωB97M-V in C-PCM": -141.5}, "energy_without_thermal_terms_by_ωB97M-V_kJ_per_mol": -166.4, "centre": "Zr2", "centre's_charge": 1.71, "centre's_neighbours": [{"atoms": "Zr2–N5", "group": "NH₃, which leaves", "length_ang": 4.275, "bond_order": 0, "charge": -0.82, "hydrogen_bonds_accepted": 1}, {"atoms": "Zr2–O1", "group": "OH", "length_ang": 2.059, "bond_order": 0.73, "charge": -0.92, "hydrogen_bonds_accepted": 0}, {"atoms": "Zr2–O3", "group": "OH₂", "length_ang": 2.316, "bond_order": 0.32, "charge": -0.76, "hydrogen_bonds_accepted": 0}, {"atoms": "Zr2–O4", "group": "OH", "length_ang": 2.133, "bond_order": 0.57, "charge": -0.91, "hydrogen_bonds_accepted": 1}, {"atoms": "Zr2–F6", "group": "F", "length_ang": 2.055, "bond_order": 0.56, "charge": -0.65, "hydrogen_bonds_accepted": 0}, {"atoms": "Zr2–O8", "group": "OH", "length_ang": 2.064, "bond_order": 0.72, "charge": -0.94, "hydrogen_bonds_accepted": 0}, {"atoms": "Zr2–O9", "group": "OH", "length_ang": 2.047, "bond_order": 0.76, "charge": -0.91, "hydrogen_bonds_accepted": 0}]}], "barrier": {"at_25_C_kJ_per_mol": {"ωB97M-V": 38.4, "PBE0-D3(BJ)": 35.2, "r²SCAN-D4": 34.0, "LC-ωPBE-D3(BJ)": 40.6, "CCSD(T)": 43.0, "ωB97M-V in C-PCM": 46.8}, "range_over_the_methods_kJ_per_mol": 12.8, "that_range_as_percent_of_ωB97M-V's_barrier": 33, "by_ωB97M-V_it_runs": "from intermediate 1 to saddle 2", "its_parts_by_ωB97M-V_kJ_per_mol": {"energy_in_a_vacuum": -12.5, "the_continuum": 44.6, "zero_point_energy": 2.7, "thermal_enthalpy": -3.4, "minus_T_times_entropy": 7.0}, "the_same_rise_by_the_structures'_B3LYP-D4_kJ_per_mol": 43.2}, "rates": [{"celsius": 25, "barrier_by_ωB97M-V_kJ_per_mol": 38.4, "log10_of_the_rate_per_second_with_1_mol_per_L_of_etchant": {"ωB97M-V": 6.1, "PBE0-D3(BJ)": 6.6, "r²SCAN-D4": 6.8, "LC-ωPBE-D3(BJ)": 5.7, "CCSD(T)": 5.3, "ωB97M-V in C-PCM": 4.6}}, {"celsius": 80, "barrier_by_ωB97M-V_kJ_per_mol": 39.4, "log10_of_the_rate_per_second_with_1_mol_per_L_of_etchant": {"ωB97M-V": 7.0, "PBE0-D3(BJ)": 7.5, "r²SCAN-D4": 7.7, "LC-ωPBE-D3(BJ)": 6.7, "CCSD(T)": 6.4, "ωB97M-V in C-PCM": 5.8}}], "net_reaction": {"about": "That bond's reaction with the neutral reagent, between separate molecules in the continuum with no explicit water, each at 1 mol/L but for water, which is pure. The form of [NH2][Zr]([OH])([OH])[OH] that is used has NH₃(Zr) and O(Zr) in place of the named form's NH₂(Zr) and OH(Zr), since none was found that is clearly lower by ωB97M-V. Against eight measured equilibria, ωB97M-V's net reactions are 28 kJ/mol (109%) too favourable for the four in which HF replaces a borate's OH, and 6 (47%) off on average for the rest. Against the NBS tables (Wagman et al., J. Phys. Chem. Ref. Data 11, Suppl. 2, 1982), ωB97M-V in SMD hydrates a lone HF 14 kJ/mol (43%) too weakly, and a water 4 kJ/mol (16%) too strongly, which by itself makes the side with HF too high.", "smiles": "F + [NH2][Zr]([OH])([OH])[OH] >> N + [OH][Zr]([OH])([OH])[F]", "free_energy_at_25_C_kJ_per_mol": {"ωB97M-V": -121.6, "PBE0-D3(BJ)": -114.5, "r²SCAN-D4": -119.2, "LC-ωPBE-D3(BJ)": -122.5, "CCSD(T)": -98.1, "ωB97M-V in C-PCM": -130.4}, "energy_without_thermal_terms_by_ωB97M-V_kJ_per_mol": -105.6}, "starts_in_the_search": 10709, "series": ["M(OH)₃–NH₂, in which what changes is the element M", "Zr(OH)₃–NH₂ with each etchant"], "structures_ang": {"the separate cluster": ["N -1.681 -0.225 0.005", "Zr 0.607 0.172 0.065", "O 1.585 -1.410 0.855", "O 0.767 1.619 1.166", "O 1.312 0.626 -1.773", "H -2.062 -0.425 0.936", "H -2.203 0.583 -0.354", "H 1.989 -1.422 1.735", "H -1.929 -1.023 -0.591", "H 1.614 1.505 -2.043"], "the reactants' complex": ["O 1.569 1.538 -0.251", "Zr 0.631 -0.103 0.589", "O -1.041 0.977 1.030", "O 1.783 -1.495 -0.374", "N -0.613 -2.014 1.407", "F -2.314 1.349 -1.406", "O -0.256 3.018 -1.739", "O -0.691 -0.512 -1.273", "O 1.524 -0.119 2.397", "H 2.411 1.426 -0.715", "H -1.668 1.222 0.319", "H 1.602 -2.013 -1.168", "H -0.009 -2.793 1.681", "H -1.185 -1.786 2.225", "H 0.430 2.530 -1.224", "H -1.060 2.449 -1.649", "H -0.239 -0.681 -2.113", "H -1.389 0.225 -1.429", "H -1.255 -2.381 0.699", "H 1.772 -0.838 2.993"], "saddle 1": ["O -2.632 -0.071 -1.297", "Zr -0.637 0.017 -0.793", "O -0.289 -0.664 -2.701", "O -0.420 -1.668 0.321", "N 1.770 -0.110 -0.882", "F 0.710 0.962 1.556", "O 1.424 -1.309 2.532", "O -1.726 0.776 1.215", "O -0.253 2.021 -1.020", "H -2.945 -0.322 -2.176", "H -1.027 -0.848 -3.297", "H 0.163 -1.742 1.099", "H 2.093 0.284 0.006", "H 2.191 0.438 -1.635", "H 1.173 -0.388 2.231", "H 1.021 -1.409 3.407", "H -0.822 0.988 1.610", "H -2.178 1.625 1.099", "H 0.238 2.479 -0.323", "H 2.146 -1.059 -0.953"], "intermediate 1": ["O -1.125 0.625 -1.374", "Zr -0.614 -0.868 -0.067", "O -1.636 -0.021 1.521", "O 1.223 0.164 0.102", "N 0.358 -1.956 -2.015", "F -2.167 -2.085 -0.599", "O 0.283 -2.388 0.993", "O -1.236 2.683 1.772", "O 1.160 2.801 0.283", "H -0.599 1.269 -1.863", "H -1.692 -0.469 2.377", "H 1.935 -0.248 0.610", "H 1.315 -1.646 -2.201", "H -0.177 -1.772 -2.868", "H 1.212 -2.515 1.224", "H -0.396 2.802 1.276", "H -1.408 1.710 1.710", "H 0.397 -2.973 -1.910", "H 1.246 1.801 0.218", "H 1.920 3.087 0.811"], "saddle 2": ["O 0.767 1.660 1.648", "Zr -0.369 -0.006 1.437", "O 1.329 -1.140 1.057", "O -0.769 -0.634 3.301", "N -0.558 1.602 -1.231", "F -2.110 1.067 1.308", "O -1.288 -1.289 0.071", "O 1.958 0.128 -1.334", "O 0.105 -1.959 -2.168", "H 1.105 2.239 0.953", "H 1.933 -0.360 -0.477", "H -0.211 -1.276 3.763", "H 1.245 -2.061 0.773", "H -1.369 1.787 -0.635", "H -2.201 -1.069 -0.165", "H -0.927 1.194 -2.094", "H 1.142 0.675 -1.271", "H -0.178 2.518 -1.482", "H 0.840 -1.320 -2.088", "H -0.444 -1.755 -1.367"], "the products' complex": ["O -1.623 1.668 0.308", "Zr -1.216 -0.321 0.652", "O 0.899 0.396 0.040", "O -0.190 -2.174 0.898", "N 1.051 2.296 -1.856", "F -1.363 -0.916 -1.309", "O 2.021 -2.072 -0.543", "O -0.866 0.017 2.659", "O -3.159 -0.890 0.957", "H -0.981 2.372 0.147", "H 0.972 1.114 -0.682", "H 0.055 -2.410 1.803", "H 1.854 2.186 -2.479", "H 0.216 2.280 -2.448", "H 1.207 -2.241 0.024", "H 2.773 -2.349 0.000", "H 1.483 -0.349 -0.232", "H -0.519 -0.634 3.282", "H 1.113 3.238 -1.463", "H -3.726 -1.211 0.242"]}, "run_times": ["search by a learned potential (OrbMol-v2) plus a model of solvation, 7 runs (10 to 20 atoms): 28 to 1,536 s each on 16 vCPUs (AMD EPYC, Intel Xeon).", "convergence of saddles, with the descents to their ends, by B3LYP-D4 in C-PCM water, in PySCF, 3 runs (20 atoms): 412 to 599 s each on 8 vCPUs (AMD EPYC, Intel Xeon).", "relaxation of the lowest candidates by B3LYP-D4 in C-PCM water, in PySCF, 3 runs (20 atoms): 273 to 343 s each on 8 vCPUs (AMD EPYC, Intel Xeon).", "vibrations by B3LYP-D4 in C-PCM water, in PySCF, 6 runs (20 atoms): 295 to 520 s each on 16 vCPUs (AMD EPYC).", "def2-TZVPD single points in PySCF, in four functionals in SMD water, and in ωB97M-V also in C-PCM and a vacuum, 11 runs (2 to 20 atoms): 11 to 608 s each on 4 vCPUs (AMD EPYC, Intel Xeon).", "search by a learned potential (OrbMol-v2) plus a model of solvation, 4 runs (2 to 10 atoms): 11 to 240 s each on 4 vCPUs (AMD EPYC).", "relaxation of the lowest candidates by B3LYP-D4 in C-PCM water, in PySCF, 5 runs (2 to 10 atoms): 12 to 149 s each on 4 vCPUs (AMD EPYC, Intel Xeon).", "vibrations by B3LYP-D4 in C-PCM water, in PySCF, 5 runs (2 to 10 atoms): 7 to 144 s each on 4 vCPUs (AMD EPYC, Intel Xeon)."]}